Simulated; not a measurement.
{"material": "amorphous SiO₂/largely crystalline HfO₂ with an oxide layer of 75% Ho and 25% Gd", "family": "dipole layers between amorphous silica and largely crystalline hafnia", "design": {"dopant": "Ho", "codopant": "Gd", "share": 25}, "added_cations_1e14_per_cm2": {"Gd": 1.81, "Ho": 5.44}, "method": "Learned potentials made this structure. NEP89 quenched the two films, and PET-MAD relaxed them, and then, with every mass set to 25 u, melted the middle of the stack at 5000 K, held it at 3200 K for 4.5 ps, cooled it to 1400 K in 9 ps and then to 100 K, and relaxed it. r²SCAN in VASP at 420 eV (PAW, Γ point, dipole correction) then relaxed it for up to 12 steps, towards 0.12 eV/Å. Atoms tagged 0 stayed where the potentials put them, and those tagged 2 moved as one body. A threshold shift is the vacuum step of a blank, which is the same stack with a layer of HfO₂, less this stack's. The learned potential is poor for open 4f shells, so it melted Y in place of Gd, and only the DFT relaxation tells the two apart. There Gd is trivalent, with its 4f electrons held in the core, so their levels are left out of the gap. The learned potential is poor for open 4f shells, so it melted Y in place of Ho, and only the DFT relaxation tells the two apart. There Ho is trivalent, with its 4f electrons held in the core, so their levels are left out of the gap. Our DFT code has no PAW file of Eu, Gd or Yb with 4f in the core, so VASP calculated these cells. The undoped ones are our DFT code's.", "check_against_measurements": "This method missed its check: for six elements, differences between mean shifts were 0.32 V off, where 0.25 was allowed and predicting no change gives 0.44. That supports a large change's direction, and not its size. The other quantities are unchecked. Measured with Gd alone, in other stacks: about −0.35 V from a cap of unknown dose, though +0.11 V without the gate's silicon overlayer (Caraveo-Frescas et al., Applied Physics Letters, 2012). No measured shift was compared for Ho.", "limits": "There is no silicon channel, gate metal or fixed charge, and the layer was put at the interface by hand. The potentials have no explicit long-range electrostatics. PET-MAD's energies favour large dipoles more than r²SCAN's do, so it probably exaggerates differences between layers. The slab's free faces can set its gap. The melt's height is fixed by an assumed volume for each oxide, which the added thickness mostly repeats.", "note": "This is one small glass. Its step scatters from glass to glass by 0.6 to 1.2 V, depending on the layer, so only the mean of many is a prediction. A state's shares are of its weight inside VASP's PAW spheres, and another division would give other shares.", "caution": "Some of these results are doubtful; see the notes after them.", "zero_of_the_shifts": "The blank only adds HfO₂ to HfO₂, which should shift nothing, yet its vacuum step lies 0.26 ± 0.05 V from that of the stack with no layer, for an unknown cause. So the zero of these shifts is unsure by about that much, and those from the blank were mostly more negative than the measured ones. This layer's mean shift is negative from the blank and positive from the stack with no layer, so the calculation doesn't show which way it moves a threshold.", "threshold_shift_of_all_cells_V": {"mean": -0.245, "standard_error": 0.076, "cells": 127, "mean_from_the_stack_with_no_layer": 0.015}, "r2SCAN": {"vacuum_step_hafnia_less_silica_eV": -2.449, "slab_gap_eV": 3.233, "highest_filled_state_shares": {"O": 0.87, "Si": 0.0, "Hf": 0.0, "Ho": 0.12, "Gd": 0.0}, "lowest_empty_state_shares": {"O": 0.15, "Si": 0.0, "Hf": 0.85, "Ho": 0.0, "Gd": 0.0}, "threshold_shift_V": 1.054, "largest_force_left_eV_per_angstrom": 0.107, "dopants": {"Gd": {"effective_coordination_number": 4.82, "oxygen_bond_angstrom": 2.243, "share_of_its_oxygens_on_Si": 0.45, "share_of_its_oxygens_on_Hf": 0.55}, "Ho": {"effective_coordination_number": 4.95, "oxygen_bond_angstrom": 2.234, "share_of_its_oxygens_on_Si": 0.37, "share_of_its_oxygens_on_Hf": 0.7}}, "Si_O_Si_bridges": 42, "oxygens_on_one_Si": 12, "O_O_bonds": 0}, "structure_from_the_learned_potentials": {"cell_angstrom": [10.5, 10.5, 29.0], "elements": "O O Si O Si O O O O O Si Si O O O O O O O Si O O Si O O O O O Si O O O O Si O Si O Si O O Si O O O Si O O O Si O Si Si Si Si Si O O O O O O O O O Si Si Si Si O Si O Si O O O Hf O O O O O O O Hf Hf O O O O O Hf Hf O O O O O O Hf Hf O O Hf O Hf O O Hf Hf O Hf Hf O O Hf O Hf O O Hf O O O O O O Hf O Hf O O Hf O O O Hf O Hf Hf O O Hf Hf O Ho O Ho O Ho O O O Gd O O Ho O O Ho Gd O O Ho O", "tags": "11101100100001111100010011001010101110101001101101000000001100000111111121221212111222211121221111211111122112211222122221212222112211121122211211111111111111111111", "positions_angstrom": [[3.414, 3.577, 11.517], [10.168, 4.357, 9.327], [2.287, 0.455, 9.326], [2.556, 7.418, 8.558], [0.068, 1.072, 11.136], [6.716, 3.355, 13.522], [2.048, 0.667, 7.731], [3.734, 3.728, 5.798], [1.656, 9.527, 9.638], [0.396, 8.59, 7.514], [4.088, 7.032, 8.208], [5.14, 9.681, 6.679], [4.251, 5.845, 7.12], [0.302, 1.387, 12.736], [4.943, 0.46, 12.068], [9.102, 4.223, 14.511], [0.498, 7.302, 9.958], [1.096, 5.258, 11.762], [7.866, 5.01, 7.409], [4.957, 4.532, 6.482], [5.914, 10.472, 7.88], [8.272, 10.463, 9.063], [1.022, 4.642, 8.371], [4.654, 8.32, 7.418], [6.745, 1.774, 10.41], [6.148, 9.341, 10.083], [7.579, 8.41, 7.709], [7.849, 2.363, 8.148], [8.039, 4.323, 13.267], [9.134, 9.117, 5.637], [1.441, 1.451, 10.284], [1.551, 3.405, 7.46], [7.445, 4.36, 9.754], [1.189, 8.236, 8.862], [7.986, 8.495, 13.192], [0.117, 6.577, 11.32], [3.981, 8.655, 11.156], [7.139, 3.821, 8.228], [3.461, 6.161, 11.542], [9.204, 5.132, 5.266], [2.594, 4.866, 11.058], [6.347, 9.361, 5.603], [3.873, 10.435, 6.006], [2.219, 4.902, 9.451], [6.896, 7.352, 13.149], [7.524, 7.031, 5.522], [6.005, 7.079, 11.827], [10.106, 10.038, 11.176], [2.306, 0.413, 6.148], [3.865, 0.409, 9.721], [7.704, 5.474, 5.86], [7.001, 9.549, 8.704], [0.225, 5.644, 5.653], [2.143, 3.384, 5.918], [7.676, 8.526, 6.084], [5.615, 3.677, 7.699], [6.231, 4.824, 5.454], [2.024, 1.841, 5.414], [4.948, 6.71, 9.515], [9.405, 1.924, 10.337], [0.423, 7.21, 5.197], [0.58, 5.734, 7.247], [1.295, 9.807, 5.482], [1.266, 4.502, 5.089], [0.193, 8.676, 5.922], [4.615, 7.173, 11.045], [8.928, 4.576, 10.406], [8.054, 1.495, 9.536], [9.118, 6.097, 10.954], [5.527, 6.784, 15.624], [5.766, 7.676, 14.321], [4.794, 10.02, 10.775], [9.135, 6.809, 22.077], [7.693, 2.688, 16.912], [7.385, 9.561, 23.85], [5.638, 8.272, 23.47], [3.973, 5.355, 20.251], [2.14, 4.289, 21.887], [3.766, 0.264, 20.336], [3.889, 1.879, 23.909], [7.326, 2.867, 19.846], [4.908, 5.319, 15.2], [8.771, 3.875, 11.899], [9.142, 3.03, 23.475], [0.387, 0.445, 22.376], [5.643, 4.28, 21.89], [0.391, 1.879, 23.904], [1.124, 9.672, 17.826], [0.373, 5.181, 19.961], [6.028, 7.884, 18.9], [9.136, 8.273, 23.469], [0.271, 6.622, 18.452], [3.883, 9.563, 23.844], [7.387, 7.121, 23.897], [3.843, 8.125, 20.145], [4.361, 2.795, 19.226], [9.013, 0.039, 18.148], [0.079, 1.733, 16.176], [7.387, 5.69, 22.37], [0.378, 0.979, 17.962], [7.415, 5.49, 20.221], [3.079, 0.556, 15.929], [7.344, 6.521, 18.262], [0.392, 0.209, 20.16], [4.058, 6.761, 18.662], [3.884, 7.123, 23.896], [3.887, 4.318, 23.842], [2.193, 9.257, 19.654], [9.356, 9.353, 19.805], [0.383, 9.564, 23.841], [3.886, 5.692, 22.37], [9.021, 4.094, 19.837], [7.545, 5.862, 13.412], [7.391, 1.877, 23.911], [3.888, 0.445, 22.382], [0.389, 4.32, 23.838], [3.871, 1.306, 17.603], [5.641, 9.531, 21.892], [2.138, 6.811, 22.072], [5.642, 3.027, 23.477], [2.14, 1.559, 22.088], [8.982, 7.728, 18.551], [5.637, 6.805, 22.08], [9.803, 2.621, 18.757], [2.135, 9.535, 21.887], [9.14, 4.284, 21.887], [2.14, 3.031, 23.473], [5.64, 1.556, 22.095], [5.327, 9.657, 19.674], [7.386, 10.436, 20.17], [9.138, 1.559, 22.091], [7.389, 0.442, 22.383], [3.71, 9.728, 18.129], [5.644, 5.259, 18.208], [8.89, 5.116, 18.144], [2.136, 8.275, 23.466], [2.159, 7.468, 18.266], [5.645, 4.097, 19.832], [0.386, 5.694, 22.365], [7.392, 4.317, 23.845], [9.131, 9.534, 21.89], [7.599, 1.407, 18.468], [3.054, 4.807, 15.982], [0.388, 7.124, 23.892], [0.612, 5.777, 14.283], [2.088, 1.957, 18.372], [2.382, 3.747, 19.653], [4.453, 7.402, 16.674], [1.498, 1.376, 14.563], [4.3, 2.954, 16.326], [1.59, 3.835, 15.058], [1.034, 9.699, 14.695], [9.755, 3.752, 16.5], [0.198, 5.879, 16.569], [2.769, 5.041, 17.922], [6.2, 3.649, 15.686], [2.389, 6.514, 15.146], [0.16, 7.359, 12.728], [2.49, 8.872, 16.2], [5.353, 2.496, 11.756], [6.982, 6.439, 16.302], [5.816, 0.641, 18.13], [9.931, 9.408, 13.138], [0.454, 8.092, 20.04]]}, "structure_after_r2SCAN": {"cell_angstrom": [10.5, 10.5, 29.0], "elements": "O O Si O Si O O O O O Si Si O O O O O O O Si O O Si O O O O O Si O O O O Si O Si O Si O O Si O O O Si O O O Si O Si Si Si Si Si O O O O O O O O O Si Si Si Si O Si O Si O O O Hf O O O O O O O Hf Hf O O O O O Hf Hf O O O O O O Hf Hf O O Hf O Hf O O Hf Hf O Hf Hf O O Hf O Hf O O Hf O O O O O O Hf O Hf O O Hf O O O Hf O Hf Hf O O Hf Hf O Ho O Ho O Ho O O O Gd O O Ho O O Ho Gd O O Ho O", "tags": "11101100100001111100010011001010101110101001101101000000001100000111111121221212111222211121221111211111122112211222122221212222112211121122211211111111111111111111", "positions_angstrom": [[3.31, 3.566, 11.583], [10.16, 4.342, 9.314], [2.291, 0.449, 9.32], [2.556, 7.418, 8.558], [0.05, 1.027, 11.101], [6.658, 3.341, 13.487], [2.048, 0.667, 7.731], [3.734, 3.728, 5.798], [1.675, 9.517, 9.644], [0.396, 8.59, 7.514], [4.088, 7.032, 8.208], [5.14, 9.681, 6.679], [4.251, 5.845, 7.12], [0.267, 1.317, 12.704], [4.948, 0.437, 12.086], [9.038, 4.122, 14.438], [0.5, 7.306, 9.964], [1.031, 5.254, 11.76], [7.866, 5.01, 7.409], [4.957, 4.532, 6.482], [5.914, 10.472, 7.88], [8.273, 10.46, 9.057], [1.022, 4.642, 8.371], [4.654, 8.32, 7.418], [6.738, 1.754, 10.399], [6.137, 9.328, 10.08], [7.579, 8.41, 7.709], [7.849, 2.363, 8.148], [7.983, 4.282, 13.21], [9.134, 9.117, 5.637], [1.424, 1.432, 10.272], [1.551, 3.405, 7.46], [7.418, 4.361, 9.75], [1.189, 8.236, 8.862], [7.907, 8.487, 13.18], [0.066, 6.572, 11.295], [3.972, 8.646, 11.182], [7.139, 3.821, 8.228], [3.408, 6.157, 11.541], [9.204, 5.132, 5.266], [2.534, 4.863, 11.074], [6.347, 9.361, 5.603], [3.873, 10.435, 6.006], [2.203, 4.898, 9.465], [6.867, 7.303, 13.121], [7.524, 7.031, 5.522], [5.964, 7.018, 11.82], [10.081, 9.991, 11.13], [2.306, 0.413, 6.148], [3.864, 0.411, 9.744], [7.704, 5.474, 5.86], [7.001, 9.549, 8.704], [0.225, 5.644, 5.653], [2.143, 3.384, 5.918], [7.676, 8.526, 6.084], [5.615, 3.677, 7.699], [6.231, 4.824, 5.454], [2.024, 1.841, 5.414], [4.927, 6.692, 9.523], [9.396, 1.908, 10.332], [0.423, 7.21, 5.197], [0.58, 5.734, 7.247], [1.295, 9.807, 5.482], [1.266, 4.502, 5.089], [0.193, 8.676, 5.922], [4.573, 7.152, 11.044], [8.912, 4.58, 10.37], [8.05, 1.489, 9.526], [9.073, 6.11, 10.891], [5.373, 6.513, 15.462], [5.735, 7.556, 14.316], [4.792, 10.003, 10.783], [8.958, 6.457, 21.872], [7.575, 2.404, 16.744], [7.209, 9.21, 23.646], [5.461, 7.921, 23.266], [3.808, 5.03, 20.063], [1.963, 3.937, 21.683], [3.603, -0.068, 20.155], [3.712, 1.527, 23.705], [7.168, 2.571, 19.619], [4.722, 5.106, 14.923], [8.763, 3.877, 11.86], [8.965, 2.678, 23.271], [0.21, 0.093, 22.172], [5.466, 3.929, 21.686], [0.214, 1.527, 23.7], [0.988, 9.384, 17.643], [0.194, 4.904, 19.804], [5.856, 7.564, 18.705], [8.959, 7.922, 23.265], [0.105, 6.383, 18.319], [3.706, 9.211, 23.64], [7.21, 6.769, 23.693], [3.692, 7.821, 19.955], [4.192, 2.49, 19.06], [8.867, -0.237, 17.971], [-0.022, 1.429, 16.036], [7.21, 5.338, 22.166], [0.237, 0.682, 17.817], [7.229, 5.174, 20.032], [3.044, 0.291, 15.741], [7.175, 6.199, 18.112], [0.219, -0.092, 19.977], [3.875, 6.445, 18.495], [3.708, 6.771, 23.692], [3.71, 3.966, 23.638], [2.044, 8.953, 19.47], [9.164, 9.07, 19.61], [0.206, 9.212, 23.637], [3.709, 5.34, 22.166], [8.864, 3.792, 19.641], [7.577, 5.843, 13.358], [7.214, 1.525, 23.707], [3.711, 0.093, 22.178], [0.212, 3.968, 23.634], [3.76, 1.055, 17.409], [5.464, 9.18, 21.688], [1.961, 6.459, 21.868], [5.465, 2.675, 23.273], [1.963, 1.207, 21.884], [8.769, 7.437, 18.419], [5.46, 6.453, 21.876], [9.701, 2.332, 18.62], [1.958, 9.183, 21.682], [8.963, 3.932, 21.683], [1.963, 2.679, 23.268], [5.464, 1.204, 21.891], [5.162, 9.339, 19.461], [7.222, 10.119, 19.985], [8.961, 1.208, 21.887], [7.212, 0.09, 22.179], [3.556, 9.458, 17.954], [5.479, 4.916, 18.024], [8.732, 4.828, 17.978], [1.959, 7.923, 23.262], [2.008, 7.181, 18.135], [5.481, 3.773, 19.647], [0.21, 5.342, 22.161], [7.215, 3.966, 23.641], [8.954, 9.182, 21.686], [7.441, 1.12, 18.245], [2.909, 4.596, 15.798], [0.211, 6.772, 23.688], [0.419, 5.673, 14.206], [1.956, 1.662, 18.17], [2.229, 3.447, 19.442], [4.296, 7.067, 16.545], [1.44, 1.17, 14.476], [4.194, 2.756, 16.181], [1.394, 3.646, 14.999], [0.947, 9.54, 14.594], [9.736, 3.497, 16.35], [0.003, 5.766, 16.43], [2.574, 4.748, 17.746], [6.102, 3.554, 15.648], [2.228, 6.313, 15.037], [0.048, 7.32, 12.726], [2.362, 8.648, 16.032], [5.3, 2.494, 11.718], [6.787, 5.997, 16.151], [5.662, 0.352, 17.963], [9.843, 9.359, 13.076], [0.276, 7.832, 19.845]]}, "notes_on_the_results": {"known_limit": "Where our DFT code holds a lanthanide's 4f shell in the core, it uses pslibrary's PAW files with an added f projector. That projector was set by agreement with VASP, so a repeat in VASP isn't wholly independent. "}, "run_times": ["melt and quench of 2 cells with the learned potential PET-MAD, 64 runs (164 atoms): 2,476 to 5,236 s each on 4 vCPUs (AMD EPYC, Intel Xeon).", "r²SCAN relaxation in VASP, 128 runs (164 atoms): 1,748 to 6,874 s each on 16 vCPUs (AMD EPYC, Intel Xeon).", "HSE06 single point in VASP, 4 runs (164 atoms): 1,313 to 2,103 s each on 16 vCPUs (AMD EPYC, Intel Xeon)."]}